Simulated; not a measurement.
{"formula": "BeS", "space_group": "P6_3mc", "property": "electric field gradients and quadrupole couplings", "method": {"name": "r²SCAN", "program": "dft", "known_error": "In our tests on 74 crystals, 83 quadrupole couplings of various elements lay typically 10% from the measured ones, and within 25% four times in five, though small ones can be far off."}, "notes": ["The gradients are for atoms at rest. Vzz is the tensor's principal value of largest size. A coupling is the size of eQVzz/h, for the isotope's tabulated quadrupole moment Q (Stone, IAEA, INDC(NDS)-0833, 2021). A site's number counts its element's sites in the structure's order.", "The remaining notes are on the crystal's structure and ground state.", "The gap in r²SCAN is typically 20 to 30% too narrow, by our tests."], "structure": {"cell": {"a": 3.442, "c": 39.393}, "sites": [["Be", "2a", 0, 0, 0], ["Be", "2a", 0, 0, 0.2141], ["Be", "2b", "1/3", "2/3", 0.0714], ["Be", "2b", "1/3", "2/3", 0.2855], ["Be", "2b", "1/3", "2/3", 0.4286], ["Be", "2b", "1/3", "2/3", 0.6428], ["Be", "2b", "1/3", "2/3", 0.857], ["S", "2a", 0, 0, 0.0535], ["S", "2a", 0, 0, 0.2677], ["S", "2b", "1/3", "2/3", 0.1249], ["S", "2b", "1/3", "2/3", 0.339], ["S", "2b", "1/3", "2/3", 0.4821], ["S", "2b", "1/3", "2/3", 0.6963], ["S", "2b", "1/3", "2/3", 0.9107]], "relaxed_in": "r²SCAN", "starting_structure": "a guess, made by putting other elements into another crystal's structure, and relaxing or resizing it with learned potentials"}, "values": {"sites": {"Be1": {"Vzz_1e21_V_per_m2": 0.0}, "Be2": {"Vzz_1e21_V_per_m2": 0.0}, "Be3": {"Vzz_1e21_V_per_m2": 0.0}, "Be4": {"Vzz_1e21_V_per_m2": 0.0}, "Be5": {"Vzz_1e21_V_per_m2": 0.0}, "Be6": {"Vzz_1e21_V_per_m2": 0.0}, "Be7": {"Vzz_1e21_V_per_m2": 0.0}, "S1": {"Vzz_1e21_V_per_m2": 0.019, "asymmetry": 0.0, "Vzz_axis": "along c (towards a neighbouring Be)", "isotope": "33S", "quadrupole_coupling_size_MHz": 0.031, "highest_NQR_line_MHz": 0.016}, "S2": {"Vzz_1e21_V_per_m2": 0.02, "asymmetry": 0.0, "Vzz_axis": "along c (towards a neighbouring Be)", "isotope": "33S", "quadrupole_coupling_size_MHz": 0.033, "highest_NQR_line_MHz": 0.016}, "S3": {"Vzz_1e21_V_per_m2": 0.017, "asymmetry": 0.0, "Vzz_axis": "along c (towards a neighbouring Be)", "isotope": "33S", "quadrupole_coupling_size_MHz": 0.029, "highest_NQR_line_MHz": 0.014}, "S4": {"Vzz_1e21_V_per_m2": 0.007, "asymmetry": 0.0, "Vzz_axis": "along c (towards a neighbouring Be)", "isotope": "33S", "quadrupole_coupling_size_MHz": 0.011, "highest_NQR_line_MHz": 0.006}, "S5": {"Vzz_1e21_V_per_m2": 0.05, "asymmetry": 0.0, "Vzz_axis": "along c (towards a neighbouring Be)", "isotope": "33S", "quadrupole_coupling_size_MHz": 0.084, "highest_NQR_line_MHz": 0.042}, "S6": {"Vzz_1e21_V_per_m2": 0.014, "asymmetry": 0.0, "Vzz_axis": "along c (towards a neighbouring Be)", "isotope": "33S", "quadrupole_coupling_size_MHz": 0.023, "highest_NQR_line_MHz": 0.012}, "S7": {"Vzz_1e21_V_per_m2": 0.36, "asymmetry": 0.0, "Vzz_axis": "along c (towards a neighbouring Be)", "isotope": "33S", "quadrupole_coupling_size_MHz": 0.596, "highest_NQR_line_MHz": 0.298}}}, "ground_state": {"method": "r²SCAN", "program": "dft", "energy_above_hull_meV_per_atom": 0, "magnetic_order": "none"}, "notes_on_the_results": {"notes": ["By Löwdin's projections, S2's p orbital along the axis of Vzz holds 1.49 electrons, and the two across it 1.49 each on average; S5's p orbital along the axis of Vzz holds 1.49 electrons, and the two across it 1.49 each on average; S7's p orbital along the axis of Vzz holds 1.49 electrons, and the two across it 1.49 each on average. These counts move charge from anions to cations, so they compare only between sites with like neighbours, and to about 0.03 electron. In our tests an imbalance of under 0.2 electron followed the gradient poorly.", "At Be1, Be2, Be3, Be4, Be5, Be6 and Be7, Vzz is under 0.005 in size, and is counted as zero."]}, "run_times": {"this_property": ["r²SCAN single point with electric field gradients (28 atoms, 121 k-points): 18 s on 4 vCPUs (AMD EPYC).", "r²SCAN single point (28 atoms, 121 k-points): 28 s on 4 vCPUs (AMD EPYC).", "Together these used 3.1 vCPU-minutes."]}}